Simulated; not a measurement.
{"formula": "Sc3MgRh", "space_group": "C2/m", "property": "electric field gradients and quadrupole couplings", "method": {"name": "r²SCAN", "program": "dft", "known_error": "In our tests on 74 crystals, none a known magnet or with a U, 83 quadrupole couplings lay typically 10% from the measured ones, but small ones can be far off, and in four salts with nearly degenerate d orbitals Fe's Mössbauer splittings were mostly 1.6 to 3 times too large."}, "notes": ["The gradients are for atoms at rest. Vzz is the tensor's principal value of largest size. A coupling is the size of eQVzz/h, for the isotope's tabulated quadrupole moment Q (Stone, IAEA, INDC(NDS)-0833, 2021). A site's number counts its element's sites in the structure's order.", "The gradients are those of the magnetic state, whose order, uneven filling of the orbitals or slight distortion can give a site a gradient or an asymmetry that the structure's symmetry forbids. Where it makes a site's atoms differ, the largest is given. An NQR line leaves out the hyperfine field of that order, which would split it.", "The remaining notes are on the crystal's structure and ground state.", "r²SCAN can give a metal moments that are too large, or that the real one lacks, and can choose the wrong order."], "caution": "Some of these results are doubtful; see the notes after them.", "values": {"sites": {"Sc1": {"Vzz_1e21_V_per_m2": 0.9, "asymmetry": 0.31, "Vzz_axis": "towards a neighbouring Sc", "isotope": "45Sc", "quadrupole_coupling_size_MHz": 4.8, "highest_NQR_line_MHz": 1.02}, "Sc2": {"Vzz_1e21_V_per_m2": 2.78, "asymmetry": 0.0, "Vzz_axis": "at 86° to its shortest bond (to Rh)", "isotope": "45Sc", "quadrupole_coupling_size_MHz": 14.8, "highest_NQR_line_MHz": 3.17}, "Sc3": {"Vzz_1e21_V_per_m2": -1.72, "asymmetry": 0.83, "Vzz_axis": "at 37° to its shortest bond (to Rh)", "isotope": "45Sc", "quadrupole_coupling_size_MHz": 9.13, "highest_NQR_line_MHz": 1.81}, "Mg": {"Vzz_1e21_V_per_m2": 0.35, "asymmetry": 0.25, "isotope": "25Mg", "quadrupole_coupling_size_MHz": 1.71, "highest_NQR_line_MHz": 0.506}, "Rh": {"Vzz_1e21_V_per_m2": -2.31, "asymmetry": 0.67}}}, "structure": {"cell": {"a": 17.554, "b": 3.337, "c": 7.35, "beta": 102.45}, "sites": [["Sc", "4i", 0.0015, 0, 0.2084], ["Sc", "4i", 0.183, 0, 0.879], ["Sc", "4i", 0.1925, 0, 0.313], ["Mg", "4i", 0.4023, 0, 0.4541], ["Rh", "4i", 0.4042, 0, 0.9434]], "relaxed_in": "r²SCAN", "starting_structure": "a calculated one from the Alexandria database"}, "ground_state": {"method": "r²SCAN", "program": "dft", "energy_above_hull_meV_per_atom": 40, "magnetic_order": "ferromagnetic", "kind_of_order_is_decided_in_this_method": false}, "notes_on_the_results": {"notes": ["At Mg and Rh, a coarser mesh of k-points may change the gradient by up to a quarter, or by 0.04 × 10²¹ V/m² where it is small.", "Where the asymmetry is near 1, Vzz's sign and axis say little.", "The remaining notes are on the crystal's structure and ground state.", "The magnetic order is undecided, since the lowest states are too close to rank with confidence."]}, "run_times": {"this_property": ["r²SCAN single point with electric field gradients, 2 runs (10 atoms, spin-polarised): 50 s (1,125 k-points) and 1.9 min (1,920 k-points) on 16 vCPUs."]}}